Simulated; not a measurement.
{"formula": "Tb5Mg24", "space_group": "I-43m", "property": "plasma frequency and Fermi velocity", "method": {"name": "r²SCAN", "program": "Our DFT code and BoltzTraP2 26.3.1", "known_error": "In our tests on 28 metals, its plasma frequencies missed the measured ones by 13% in the median and were mostly too high, most of all in the magnets Fe and FeSn, at 1.7 and 2.6 times the measured."}, "notes": ["BoltzTraP2 interpolated the bands from 220 irreducible k-points. The sums over the Fermi surface are at 300 K, without spin–orbit coupling. The plasma frequency is Drude's, unscreened. All electrons are taken to have one mean free path λ, which isn't calculated. Correlations that make electrons heavier are left out.", "The remaining notes are on the crystal's structure and ground state.", "Tb is calculated as trivalent, with its 4f electrons held in the core, so their moment and levels are left out. Its PAW file is pslibrary's, regenerated with an added f projector that was set by agreement with VASP."], "values": {"plasma_frequency_eV": 2.63, "rms_fermi_velocity_1e5_m_per_s": 3.28, "resistivity_times_mean_free_path_1e-16_ohm_m2": 27.0}, "structure": {"cell": {"a": 11.25}, "sites": [["Tb", "2a", 0, 0, 0], ["Tb", "8c", 0.1873, 0.1873, 0.1873], ["Mg", "24g", 0.09, 0.09, 0.7187], ["Mg", "24g", 0.1434, 0.1434, 0.468]], "relaxed_in": "r²SCAN", "starting_structure": "a calculated one from the Materials Project"}, "ground_state": {"method": "r²SCAN", "program": "our DFT code", "energy_above_hull_meV_per_atom": 13, "magnetic_order_without_4f_moments": "none"}, "notes_on_the_results": {"notes": ["On their own k-mesh, these sums have 0.60 states per eV and atom at the Fermi level."]}, "run_times": {"this_property": ["Our DFT code, r²SCAN single point with band energies, 9 runs (29 atoms, 4×4×4 k-mesh): from 18 s (bands at 20 k-points) to 2.5 min (bands at 320 k-points) on 16 vCPUs (AMD EPYC), summing to 13 min.", "BoltzTraP2, band interpolation and Boltzmann transport, 5 runs (29 atoms, 13 bands): from 3 s (10 irreducible k-points) to 9 s (220 irreducible k-points) on 4 vCPUs (AMD EPYC), summing to 26 s.", "Together these used 3.6 vCPU-hours."]}}